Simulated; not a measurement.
{"formula": "Sr2SnSe3", "space_group": "Immm", "property": "point defect", "of": {"defect": "Sr vacancy"}, "method": {"name": "r²SCAN+rVV10 supercell at one k-point, searched from several starting structures in PBEsol, corrected for its size, and set against HSE06's band edges", "program": "VASP 6.6.1, with our DFT code for the band edges and the permittivity, and pydefect 0.10.1 for the correction"}, "notes": ["Only the nearest neighbours are listed, so longer bonds may be left out.", "The remaining notes are on the crystal's structure and ground state.", "The gap in r²SCAN+rVV10 is typically 20 to 30% too narrow, by our tests."], "caution": "Some of these results are doubtful; see the notes after them.", "structure": {"cell": {"a": 4.367, "b": 6.161, "c": 13.13}, "sites": [["Sr", "4i", 0, 0, 0.3341], ["Sn", "2a", 0, 0, 0], ["Se", "2d", 0.5, 0, 0.5], ["Se", "4j", 0.5, 0, 0.1638]], "relaxed_in": "r²SCAN+rVV10", "starting_structure": "a calculated one from the Alexandria database"}, "values": {"stable_charges": null, "transition_levels": null, "formation_energy_with_fermi_level_at_valence_band_top_eV": null, "formation_energy_with_fermi_level_in_mid_gap_eV": null}, "ground_state": {"method": "r²SCAN+rVV10", "program": "our DFT code", "energy_above_hull_meV_per_atom": 38, "magnetic_order": "none"}, "notes_on_the_results": {"notes": ["By its imaginary polar vibration the perfect crystal would distort at 0 K, and these numbers are for the undistorted form.", "Charges from +4 to −2 were calculated, in a supercell of 48 atoms whose images lie 10.7 Å apart. There, at one mean-value k-point, away from Γ, VASP relaxed 36 defect structures with PBEsol, and then, with r²SCAN+rVV10, the best at each charge that the defect held. A relaxation stops, often at its first step in the second functional, once it is predicted to gain under 4 meV more in the first or 8 meV in the second, and that gain is counted. One that runs out of steps may have up to 50 meV left. The size correction (after Kumagai and Oba) uses a static permittivity taken as 19 to over 200 by axis. In our DFT code's perturbation theory with r²SCAN a polar vibration is imaginary, at 82i cm⁻¹, so the crystal has no static permittivity of its own, and that vibration is taken as real and very soft.", "The band edges are HSE06's, by our DFT code, 1.8 eV apart. Aligned by the mean electrostatic potential, HSE06's valence-band top lies 0.19 eV below r²SCAN+rVV10's, and its conduction-band bottom 0.11 eV above r²SCAN+rVV10's, whose gap is 1.52 eV with the supercell's settings. These values leave out spin–orbit coupling, which narrows the ground state's gap by 0.04 eV. Unless it is said below, a deep level stays put while those edges move, so its depth changes by that edge's shift.", "The defect's levels aren't settled, since the perfect crystal itself gains by the distortion that the defect sets off.", "What follows is what came out all the same, and none of it is settled. Started from the distortion around one of the defect's states, the perfect supercell falls by 0.54 eV in PBEsol, and each state's energy may hold a gain of that kind. As the Fermi level rises through the gap, the defect's charge goes from 0 to −1, then −2. (0/−1) isn't settled: at a charge of 0, a further hole may well be held like the one before it, but this method can't show by how much. (−1/−2) lies 0.25 eV above the valence-band top and 1.57 eV below the conduction-band bottom: its hole traps itself on and around one Sn (one with 5 Se neighbours). That comes from the closed shell's own orbital, counted from the band edge, which avoids the self-interaction that spreads such a carrier. This level moves with that edge, so HSE06's shift is no part of its depth. In our tests a carrier that spreads this far over its neighbours came out 0.2 to 0.3 eV too deep in a cell of the usual size. So this acceptor may really be shallow. It isn't known whether the defect can turn positive.", "At a charge of −2, its 6 nearest Se (at first 3.08 to 3.13 Å away) move about 0.1 Å outwards. At a charge of −1 the defect has the trapped hole. 30% of its orbital is on one Sn, with 31% in all on three Se and 11% on another Sn, up to 6.0 Å away. The first Sn's 5 bonds to Se, of 2.64 to 3.16 Å, change by between −0.22 and +0.05 Å.", "At a charge of +2 it can rearrange, but the best such structure that was found misses being stable by 0.13 eV where it comes nearest: one Se atom nearby moves 2.6 Å, into the empty site, and then has 2 Se at 2.46 Å.", "Formation energy, not settled: −1.17 eV with the Fermi level in mid-gap (0.40 eV or less at the valence-band top and −2.99 eV at the conduction-band bottom), under the conditions of growth that favour the defect most, with a chemical potential, counted from the element at 0 K, of −4.40 eV for Sr, in equilibrium with solid SnSe from the Materials Project, solid SrSe from the Materials Project and solid SnSe₂ from the Materials Project. Under the conditions that favour it least, it costs 0.58 eV more. Where the energy is below zero, the defect would form until it had moved the Fermi level. These energies put the crystal 38 meV per atom above its competing phases of other formulas, so it is taken as level with them, which narrows the chemical potentials' range or fixes them.", "At a charge of −1 the defect can capture an electron from the conduction-band bottom, which frees 1.57 eV. Its luminescence isn't settled, since its levels aren't, so these numbers are only for information. The atoms then move, by 3.1 amu^½ Å in mass-weighted distance, and give 0.37 eV to phonons, so the emission peaks at 1.20 eV. Of that relaxation, 0.20 eV is the correction for the cell's size, mostly for the ions' polarisation beyond it. The motion and its forces are only those within the cell. By the forces that set off that motion, the phonons' mean energy is 19 meV, and so the Huang–Rhys factor is 19. That makes the band 0.20 eV wide at half its height in the cold, and 0.33 eV at 300 K. The two states' parabolas cross 0.99 eV up, which is the classical barrier to capture without light. Any error in HSE06's gap passes into these energies.", "At a charge of +2 at least one starting structure didn't settle, or rearranged the whole cell, and is left out. At a charge of 0 or above, the vacancy's holes can bond the anions around it in many ways. So further starting structures brought those anions together, or moved one towards the empty site. The most promising new structures, if any, were also relaxed in r²SCAN+rVV10, and count where it finds them clearly lower. A still lower one isn't ruled out.", "These further numbers aren't settled. A state at a charge of +3 isn't counted, since this method can't put a further, loosely held hole on the same footing as the trapped first one. If it is counted, then by r²SCAN+rVV10's own states, at +4, +3, +2, 0 and −2, without the trapped one, (+3/−2) lies 0.17 eV above the valence-band top. A carrier in a wide orbital is counted from its band edge there, and moves with it from r²SCAN to HSE06. The energy of so spread a hole depends on the cell. At its one k-point, the perfect crystal's highest filled level lies 0.00 eV below the valence-band top.", "Another form of this crystal is 4 meV per atom lower, so this one may be unstable to a distortion that this supercell can't hold."], "on_the_method": {"known_error": "This sort of defect wasn't checked systematically, but donors' levels deeper than 0.1 eV were 0.4 eV from measured ones on average, and anion vacancies' 0.6 eV; formation energies were 0.5 eV off for Schottky and Frenkel pairs, nearly all in halides, and a like calculation of neutral oxygen vacancies was 0.8 eV off."}}, "run_times": {"this_property": ["Our DFT code, r²SCAN single point, 2 runs (6 atoms): 7 s (48 k-points) and 9 s (240 k-points) on 4 vCPUs (AMD EPYC).", "Our DFT code, r²SCAN single point with band energies, 3 runs (6 atoms, 48 k-points): from 7 s (bands at 15 k-points) to 13 s (bands at 80 k-points) on 4 vCPUs (AMD EPYC), summing to 29 s.", "Our DFT code, HSE06 single point with band energies (6 atoms, 48 k-points, bands at 6 k-points): 82 s on 16 vCPUs (AMD EPYC).", "Our DFT code, r²SCAN single point with band energies (6 atoms, 135 k-points, bands at 4 k-points): 9 s on 4 vCPUs (AMD EPYC).", "Our DFT code, r²SCAN DFPT Γ-point phonons, permittivity and Born charges with their ground state (6 atoms, 72 k-points, 243-point k-mesh for the density and further k-points of its own for the field's response): 72 s on 16 vCPUs (AMD EPYC).", "pydefect, finite-size charge corrections, 36 runs: 2 to 7 s each on 4 vCPUs, summing to 97 s.", "Its runs, timed or not, include those on the perfect crystal, and any on an element, but not those behind its hull of competing phases."]}}